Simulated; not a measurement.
{"fragment": "CH2CC(O)CHCCC", "formula": "C7H3O", "face": "Ir(211)", "about": "Part of a network of reactions for the thermal atomic layer deposition of Ir on itself. The slab was cut from the crystal at rev-vdW-DF2's lattice (a = 3.859 Å), and is 8.5 Å thick, with its lowest 50% of atoms held. It has (111) terraces three atoms wide, between (100) steps. In rev-vdW-DF2's tests of this slab with Cl, CO and an adatom, a finer k-mesh than the energies' moved an energy of adsorption by up to 0.008 eV (0.4%), a wider cell (where the site was the same) by 0.009 eV (0.5%), and more held layers by 0.02 eV (1.2%), where the percentages are of those energies' mean size.", "method": "Plane-wave PAW DFT. rev-vdW-DF2 made the structures and vibrations, from starts that learned potentials proposed, and r²SCAN+rVV10, optB88-vdW and RPBE are single points on those structures. optB88-vdW is close kin to rev-vdW-DF2, so their agreement shows little, and RPBE has no dispersion, so it binds large fragments too weakly. A star marks what is adsorbed. Each fragment is alone in its cell on a clean face, where a film that grows is crowded and rough. Energies are electronic, with no zero-point energy unless they say so. The slab is Ir72, with its lowest 36 atoms held, in a cell of 1.09 nm² by 25 Å, with a dipole correction. Its k-mesh is 2×2 shifted for structures and 3×3 shifted for energies, which are extrapolated from a Gaussian smearing of 0.2 eV. Each energy had a search for lower electronic states. rev-vdW-DF2's also tested for a magnet, and the other methods have spin only where it found one. Free molecules and solids were relaxed in rev-vdW-DF2 too, in cells and meshes of their own, and each method has one cutoff for them and the slab. Atoms count as bonded within 1.22 times the sum of their covalent radii plus 0.1 Å, and hollows of different stacking aren't told apart. Wavenumbers are with the slab held still, so by the reduced mass the stretch of a bond to one of its atoms is too low, by up to about half where that atom is much the lighter.", "search": "The learned potential PET-MAD relaxed 112 starts, which were made by docking it at random sites. It then tried 96 changes to the lowest. Another learned potential relaxed 144 more starts. DFT relaxed 5 of the proposed structures.", "known_errors": ["Against 9 binding energies of H, O and small molecules on Ru, Rh and Ir, derived from measurements, the mean absolute error was 0.33 eV (29% of the mean size) in rev-vdW-DF2, 0.49 (43%) in r²SCAN+rVV10, 0.33 (29%) in optB88-vdW and 0.29 (25%) in RPBE. In rev-vdW-DF2, all of them were too strong. RPBE's error is mostly that of NH₃ and two alkanes, which it binds too weakly or not at all. In rev-vdW-DF2, 7 differences between them of over 0.2 eV (0.61 on average) were 25% off, and 100% had the right sign. So rev-vdW-DF2 missed our pass mark (0.2 eV and 25%, with differences under 50% off and 85% right in sign). Trends between faces are barely tested. No measured case had a halogen, a precursor or a large ligand, or was on Mo or a compound.", "A random 75 early fragments were searched again, about three times as hard and from another seed. In rev-vdW-DF2 that found a state over 0.1 eV lower (3% of a mean formation energy) in 6 of them, by at most 0.8 eV. The larger ones among them had had about 50 to 65 starts on PET-MAD, where later ones have 112."], "first_starts_that_became_something_else_on_PET-MAD": {"cyclo[C(CH2)C(O)CHCCC]*": 5, "cyclo[C(CO)CH2CCCCH]*": 1, "CH2CC(O)CHC(C)C*": 1, "cyclo[C(O)CCH2CCCCH]*": 1, "others": 3}, "formation_energy_eV": {"reaction": "7 CH4(g) + H2O(g) → CH2CC(O)CHCCC* + 13.5 H2(g)", "rev-vdW-DF2": 7.94, "r²SCAN+rVV10": 8.71, "optB88-vdW": 8.1, "RPBE": 10.41, "range": "2.47 eV, 28% of their mean size (0.77 eV without RPBE)", "signs": "agree"}, "in_rev-vdW-DF2": {"bonded": "C to 2 Ir (×4); C to 1 Ir (×2)", "bonds_to_the_slab_Å": {"C1–Ir(s)": [1.94, 2.02], "C2–Ir(s)": [2.05, 2.48], "C3–Ir(s)": [2.05, 2.29], "C4–Ir(s)": [2.21], "C8–Ir(s)": [2.03, 2.15], "C9–Ir(s)": [2.19]}, "own_bonds_Å": {"C1–C2": 1.4, "C2–C3": 1.42, "C3–C4": 1.43, "C4–C6": 1.51, "C6–O7": 1.22, "C6–C8": 1.5, "C8–C9": 1.43}, "bader_charge_e": -0.91, "bader_charges_e": {"C1": -0.28, "C2": -0.22, "C3": -0.15, "C4": -0.07, "C6": 1.0, "O7": -1.05, "C8": -0.27, "C9": -0.09}, "work_function_eV": {"clean": 5.53, "with_it": 5.78}, "d_band_centre_of_the_bonded_atoms_when_clean_eV": -2.05, "largest_move_of_a_slab_atom_Å": 0.19, "wavenumbers_cm-1": "62 129 194 227 239 279 322 341 378 407 433 441 505 527 607 645 707 730 797 875 931 937 1043 1095 1178 1250 1291 1421 1437 1649 3008 3013 3099", "poses_and_their_eV_above_it_on_the_structures_mesh": [["C to 2 Ir (×4); C to 1 Ir (×2)", 0.0], ["C to 2 Ir (×3); C to 1 Ir (×2)", 0.08], ["C to 3 Ir; C to 2 Ir (×3); C to 1 Ir (×2)", 0.11], ["C to 3 Ir; C to 2 Ir (×2); C to 1 Ir (×2)", 0.48]], "structure_Å": "C1 0.00 0.00 0.80; C2 0.29 1.33 0.49; C3 0.69 2.64 0.85; C4 -0.05 3.66 1.53; H5 -1.01 3.33 1.95; C6 0.52 4.81 2.33; O7 0.20 4.94 3.50; C8 1.39 5.81 1.63; C9 1.32 7.18 2.01; H10 2.17 7.85 1.82; H11 0.67 7.46 2.84; Ir(s) 0.35 -1.78 0.09; Ir(s) -1.87 -0.10 0.06; Ir(s) -0.37 1.65 -1.43; Ir(s) 2.17 2.57 -0.56; Ir(s) -0.06 4.24 -0.60; Ir(s) 0.29 6.85 0.11; Ir(s) 2.50 5.15 0.06"}, "run_times": ["a search for a fragment's poses with the learned potential PET-MAD (83 atoms): 786 s on 16 vCPUs (Intel Xeon).", "relaxations with a learned potential, and not DFT (83 atoms): 27 s on one shared H100.", "rev-vdW-DF2 relaxation of a slab, 6 runs (72 to 83 atoms): 37 to 470 s each on 16 vCPUs (AMD EPYC, Intel Xeon).", "rev-vdW-DF2 single point on a slab, with a search for lower electronic states, 4 runs (72 to 83 atoms): 23 to 439 s each on 16 vCPUs (AMD EPYC).", "r²SCAN+rVV10 single point on a slab, with a search for lower electronic states, 2 runs (72 to 83 atoms): 120 to 216 s each on 16 vCPUs (AMD EPYC).", "optB88-vdW single point on a slab, with a search for lower electronic states, 2 runs (72 to 83 atoms): 48 to 64 s each on 16 vCPUs (AMD EPYC).", "RPBE single point on a slab, with a search for lower electronic states, 2 runs (72 to 83 atoms): 37 to 57 s each on 16 vCPUs (AMD EPYC).", "rev-vdW-DF2 force constants of an adsorbate by finite differences in the DFT code, 2 runs (83 atoms): 505 to 2,295 s each on 16 vCPUs (AMD EPYC, Intel Xeon)."]}